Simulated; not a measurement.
{"formula": "Zn3MnS4", "space_group": "P3m1", "property": "magnetic ground state among collinear orders", "method": {"name": "r²SCAN", "program": "dft", "known_error": "On insulators without a U in our tests, it told rightly whether a magnet has a net moment or is an antiferromagnet in 124 of 135, missed measured ordered moments by 0.4 μB on average, and gave an order to 9 of 22 that really have none. Its competing phases and elements may have used one too. Put on one zero, their energies agreed within 0.13 meV per atom in nine of ten, but about one magnetic run in fifty ended in another state."}, "notes": ["The moments are spins alone, and a site's is that within a sphere whose radius is about 0.4 of its atom's shortest bond."], "caution": "Some of these results are doubtful; see the notes after them.", "structure": {"cell": {"a": 3.825, "c": 12.655}, "sites": [["Zn", "1a", 0, 0, 0], ["Zn", "1a", 0, 0, 0.4919], ["Zn", "1b", "1/3", "2/3", 0.2459], ["Mn", "1b", "1/3", "2/3", 0.745], ["S", "1a", 0, 0, 0.307], ["S", "1a", 0, 0, 0.8152], ["S", "1b", "1/3", "2/3", 0.0609], ["S", "1b", "1/3", "2/3", 0.5542]], "relaxed_in": "r²SCAN", "starting_structure": "a calculated one from the Materials Project"}, "values": {"magnetic_order": "antiferromagnetic", "kind_of_order_is_decided_in_this_method": true, "net_moment_μB_per_formula_unit": 0.0, "site_moments_μB": {"Mn": [4.1, -4.1]}, "list_of_orders": [{"order": "the ground state's order (spins opposed in 2/3 of the Mn–Mn pairs at 3.84 Å, 1/3 at 6.65 Å and all at 12.65 Å)", "energy_meV_per_magnetic_atom": -128}, {"order": "spins opposed in 2/3 of the Mn–Mn pairs at 3.84 Å, 2/3 at 6.65 Å and none at 12.65 Å", "energy_meV_per_magnetic_atom": -125}, {"order": "spins opposed in 2/3 of the Mn–Mn pairs at 3.84 Å, 2/3 at 6.65 Å and all at 12.65 Å", "energy_meV_per_magnetic_atom": -125}, {"order": "spins opposed in none of the Mn–Mn pairs at 3.84 Å, none at 6.65 Å and all at 12.65 Å", "energy_meV_per_magnetic_atom": -0.3}, {"order": "parallel spins", "energy_meV_per_magnetic_atom": 0}]}, "ground_state": {"method": "r²SCAN", "program": "dft", "energy_above_hull_meV_per_atom": 10}, "notes_on_the_results": {"notes": ["By their coarse meshes of k-points, the list's energies can be several meV off.", "Spins are opposed in 2/3 of the Mn–Mn pairs at 3.83 Å.", "This is the lowest state found from five collinear starts. The list's distances and energies, per Mn, are from rougher runs with fewer k-points, on the structure relaxed from parallel spins. With the two compared states relaxed and with the full k-points, this state lies 135 meV per Mn below parallel spins.", "By our own fit to the orders' energies, the Mn–Mn pairs at 3.84 Å favour opposed spins, yet this order has 1/3 of them parallel. So a non-collinear order, which this search leaves out, is likely to be lower.", "In its magnetic order, a distortion shifts atoms by up to 0.03 Å, which is averaged out in the structure that is given. Before that averaging, Mn has 4 S (1 at 2.36, 2 at 2.39 and 1 at 2.42 Å).", "Without a U, the gap in r²SCAN of a compound with moments on an open d shell can be several times too narrow."]}}